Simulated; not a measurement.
{"property": "core-level binding energies and their shifts (XPS)", "surface": "hydroxylated monoclinic HfO₂(-111), with 2.3 terminal OH, 2.3 bridging OH and 2.3 H₂O per nm²", "species": "Mo(CO)6 (hexacarbonylmolybdenum), adsorbed whole. 1 of its O is bonded to 1 Hf of the surface. It accepts 1 hydrogen bond.", "structure_from": "r²SCAN+rVV10 in our DFT code relaxed it, after a search with a learned potential. It's the lowest structure found in which the adsorbate stays whole, and its reactions, which may lead lower, weren't searched for. In that functional it lies at -0.67 eV from the clean slab and the free adsorbate.", "series": ["Core levels after adsorption of compounds of Mo on hydroxylated monoclinic HfO₂(-111), with 2.3 terminal OH, 2.3 bridging OH and 2.3 H₂O per nm², changing the ligands", "Core levels after adsorption of Mo(CO)6 on monoclinic HfO₂(-111), changing how the surface is ended"], "slab": "The slab was cut from the bulk crystal, with 3 trilayers, of which the lowest is held. Water was partly split on it, at places that were sought with the learned potential PET-MAD and ranked in r²SCAN+rVV10. Its back has the same ending, which is held too. Here its cell has 24 H, 90 O, 36 Hf, Mo and 6 C in all, on 1.31 nm², which makes 0.76 of the added species per nm².", "definition": "A binding energy is the energy that takes one electron out of that atom's core shell, with the other electrons relaxed and the nuclei held, as in the main line of an X-ray photoelectron spectrum (XPS). It counts from the clean face's vacuum level, with the substrate's own lines held where they are on the clean face, as spectra are aligned in practice. A measured spectrum counts from the sample's Fermi level, and so lies several eV lower, so it's the distances between the lines here, the substrate's included, that compare with one. A shift is this line less the other, so that a positive one is a higher binding energy. Its initial-state part is the change in the depth of the shell's Kohn–Sham level without a hole, and its final-state part is the rest, which is negative where the hole is better screened. Satellites, multiplets and vibrations are left out.", "method": "Plane-wave PAW DFT in VASP 6.6.1, in r²SCAN, HSE06 and PBEsol, all on that one structure, with a cutoff of 450 eV, real-space projectors, Gaussian smearing of 0.05 eV, the Γ point, and the Coulomb kernel cut off across the vacuum. The PAW files are H, O, Hf_sv_GW, Mo_sv and C. Each energy is the difference of two self-consistent total energies, with and without the hole (ΔSCF). The hole is spherical and has no spin, and the rest of the core is frozen. The runs have no spin. The electron leaves the slab. Our own classical correction turns the thin slab, with a hole in every cell, into a thick solid with one hole. It treats the hole as a charge in a layered dielectric (after Komsa and Pasquarello, Phys. Rev. Lett. 110, 095505, 2013), whose permittivity is the slab's own answer to a field in r²SCAN. With a hole the bands' fillings are held, with few or no empty bands, so VASP's warnings of too few bands and of their order are expected. The energy is minimised until a step gains under 3 meV, or for at most 16 steps (twice, if those still gain over 30), in PBEsol from the ground state's orbitals, and then in each other functional from the last one's. That aims at the state which grows out of the ground state, though where the hole pulls an empty level down, electrons can drift into it. Charges are Bader's, from critic2, and count the hole's own. They're only a rough guide to a shift, since a hole makes its atom's basin swell, and the border between two atoms of one element moves easily. So a species' gain of Bader electrons overstates what the hole draws from the slab, most of all where its atom is bonded to the surface. A bond here is a distance within about 0.4 Å of the sum of two covalent radii.", "scale": "", "known_errors": "Our lab check was on OH, water and small molecules on oxides, half of them on TiO₂. r²SCAN missed 14 measured shifts between two lines of one element in one sample by 0.30 eV on average, or 11% of their mean size (HSE06 by 0.31 eV and PBEsol by 0.29 eV), and by 1.1 at most, and had the right sign in 14 of the 14 of 0.2 eV or more. It missed 4 distances between lines of unlike elements by 0.34 eV on average, or 0.16% (HSE06 by 0.26 eV and PBEsol by 0.53 eV), and by 0.5 at most. That met our own marks. It had no case like this one, with such a species on this sort of substrate, so these values' errors may be larger. A transition metal's own line in a compound is less sure: r²SCAN missed 6 measured shifts of Ti, Cr, Fe and Co between gases by 0.45 eV on average, or 18% (HSE06 by 0.30 eV). The scale of Mo and Hf is set in a metallic crystal, and carries over to other materials less well. On such scales r²SCAN's binding energies of gases were off from measurements by -0.1 to +0.1 eV for Sn, -1.2 to -0.3 eV for Ti, -1.1 to -0.3 eV for Cr, +0.3 to +0.4 eV for Fe and +0.2 to +0.9 eV for Co (at most 0.3%), and no other element was tested. A distance between such a line and another element's has that error too, and shifts between like compounds should be surer. On the molecules by which we chose the PAW files, r²SCAN's shifts differed on average from those of all-electron PySCF, whose whole core relaxes, by 0.17 eV for Mo (3%; 4 molecules; 0.04 eV in the final-state part alone), 0.03 eV for O (2%; 8 molecules; 0.05 eV in the final-state part alone), 0.05 eV for C (1%; 10 molecules; 0.03 eV in the final-state part alone) and 0.04 eV for Hf (2%; 3 molecules; 0.25 eV in the final-state part alone). In tests on a few insulators and semiconductors, a line moved by 0.03 eV on average and 0.16 at most with the holes twice as far apart, at the same coverage (21 holes, in PBEsol); by 0.03 eV on average and 0.10 at most with a thicker slab (9 holes, in PBEsol); by 0.01 eV on average and 0.08 at most with a finer k-mesh (15 holes, in PBEsol); by 0.03 eV on average and 0.13 at most with a cutoff of 600 eV and exact projectors (9 holes, in r²SCAN). Between our thin slabs of one compound, the distance of the substrate's own lines from each other varies by up to about 0.4 eV (0.7 in SrTiO₃). No shift of a surface species from a free molecule was checked against measurements, and such a one also has the error of the face's vacuum level. The lines are for this coverage, and include the field of the species in the other cells. In three PBEsol tests outside metals, a quarter of the coverage moved a line by 0.14 to 0.37 eV, or 14 to 27% of the species' change to the vacuum level. A line also depends on its structure: bonds 0.02 Å shorter moved one molecule's Hf 4f by 0.22 eV.", "substrate": {"about": "Its own lines are of a hole on one atom near the clean slab's middle, which is only 5 Å under its outermost atoms, moved by their initial-state shifts to the mean of that element's atoms there.", "binding_energy_eV": {"Hf 4f7/2": {"r²SCAN": 20.85, "HSE06": 20.83, "PBEsol": 20.5}, "O 1s": {"r²SCAN": 534.74, "HSE06": 534.72, "PBEsol": 534.89}}, "standard_deviation_of_those_atoms'_levels_in_r²SCAN_eV": {"Hf": 0.04, "O": 0.27}, "electronic_permittivity_in_the_slab's_middle_in_r²SCAN": 4.5, "change_of_the_vacuum_level_from_the_clean_face's_in_r²SCAN_eV": -0.29}, "lines": [{"line": "Mo 3d5/2", "atom": "Mo1", "which_is": "Mo in Mo(CO)6, bonded to 6 C", "atoms_like_it_with_itself": 1, "bond_lengths_ang": {"C": [2.03, 2.05, 2.06, 2.06, 2.06, 2.06]}, "height_over_the_clean_face's_outermost_heavy_atom_ang": 3.1, "binding_energy_eV": {"r²SCAN": 234.39, "HSE06": 234.42, "PBEsol": 234.28}, "shifts": [{"from": "free Mo(CO)6's Mo bonded to 6 C", "eV": {"r²SCAN": -0.45, "HSE06": -0.43, "PBEsol": -0.51}, "initial-state_part_in_r²SCAN_eV": 0.37, "final-state_part_in_r²SCAN_eV": -0.82}], "in_r²SCAN": {"bader_charge_without_and_with_the_hole_e": [1.4, 1.12], "species'_gain_of_bader_electrons_with_the_hole": 0.06, "correction_for_the_hole's_images_already_included_eV": 3.16}}, {"line": "O 1s", "atom": "O2", "which_is": "O in Mo(CO)6, bonded to C, and to Hf of the surface", "atoms_like_it_with_itself": 1, "bond_lengths_ang": {"C": [1.15], "surface Hf": [2.58]}, "height_over_the_clean_face's_outermost_heavy_atom_ang": 0.5, "binding_energy_eV": {"r²SCAN": 539.29, "HSE06": 539.29, "PBEsol": 539.24}, "shifts": [{"from": "the substrate's own line", "eV": {"r²SCAN": 4.55, "HSE06": 4.57, "PBEsol": 4.35}, "initial-state_part_in_r²SCAN_eV": 3.98, "final-state_part_in_r²SCAN_eV": 0.57}, {"from": "free Mo(CO)6's O bonded to C", "eV": {"r²SCAN": -0.49, "HSE06": -0.5, "PBEsol": -0.56}, "initial-state_part_in_r²SCAN_eV": 0.55, "final-state_part_in_r²SCAN_eV": -1.04}], "in_r²SCAN": {"bader_charge_without_and_with_the_hole_e": [-1.19, -0.73], "species'_gain_of_bader_electrons_with_the_hole": 0.07, "correction_for_the_hole's_images_already_included_eV": 3.09}}, {"line": "C 1s", "atom": "C3", "which_is": "C in Mo(CO)6, bonded to O and Mo", "atoms_like_it_with_itself": 6, "bond_lengths_ang": {"O": [1.14], "Mo": [2.06]}, "height_over_the_clean_face's_outermost_heavy_atom_ang": 2.4, "rerun": "So r²SCAN and HSE06 were run again from r²SCAN's own ground state, which stops sooner, with less of that transfer, and those are the values here. Where a transfer is real, the first value may be the better one. PBEsol's correction for the images takes the new dipole too. At first r²SCAN gave 292.83 eV.", "doubt": "Its energy was slow to settle, probably as electrons drifted into a level that the hole pulls down. So every functional's value may include some or all of that transfer, and a measured line may be split, or lie higher. ", "binding_energy_eV": {"r²SCAN": 292.94, "HSE06": 293.33, "PBEsol": 292.87}, "shifts": [{"from": "free Mo(CO)6's C bonded to O and Mo", "eV": {"r²SCAN": -0.46, "HSE06": -0.43, "PBEsol": -0.53}, "initial-state_part_in_r²SCAN_eV": 0.38, "final-state_part_in_r²SCAN_eV": -0.84}], "in_r²SCAN": {"bader_charge_without_and_with_the_hole_e": [0.94, 0.41], "species'_gain_of_bader_electrons_with_the_hole": 0.07, "range_of_the_like_atoms'_initial-state_shifts_from_this_one_eV": [-0.03, 0.22], "correction_for_the_hole's_images_already_included_eV": 3.14}}, {"line": "O 1s", "atom": "O4", "which_is": "O in Mo(CO)6, bonded to C", "atoms_like_it_with_itself": 5, "bond_lengths_ang": {"C": [1.14]}, "hydrogen_bonds": ["accepted from O, 2.24 Å from the H"], "height_over_the_clean_face's_outermost_heavy_atom_ang": 2.0, "binding_energy_eV": {"r²SCAN": 539.32, "HSE06": 539.35, "PBEsol": 539.26}, "shifts": [{"from": "the substrate's own line", "eV": {"r²SCAN": 4.58, "HSE06": 4.62, "PBEsol": 4.38}, "initial-state_part_in_r²SCAN_eV": 3.77, "final-state_part_in_r²SCAN_eV": 0.81}, {"from": "free Mo(CO)6's O bonded to C", "eV": {"r²SCAN": -0.47, "HSE06": -0.45, "PBEsol": -0.53}, "initial-state_part_in_r²SCAN_eV": 0.34, "final-state_part_in_r²SCAN_eV": -0.81}], "in_r²SCAN": {"bader_charge_without_and_with_the_hole_e": [-1.15, -0.69], "species'_gain_of_bader_electrons_with_the_hole": 0.06, "range_of_the_like_atoms'_initial-state_shifts_from_this_one_eV": [-0.01, 0.09], "correction_for_the_hole's_images_already_included_eV": 3.13}}, {"line": "Hf 4f7/2", "atom": "Hf5", "which_is": "surface Hf bonded to 6 O, and to O of the species", "atoms_like_it_with_itself": 1, "bond_lengths_ang": {"O": [2.0, 2.05, 2.12, 2.15, 2.18, 2.2], "species O": [2.58]}, "height_over_the_clean_face's_outermost_heavy_atom_ang": -2.0, "binding_energy_eV": {"r²SCAN": 21.16, "HSE06": 21.17, "PBEsol": 20.8}, "shifts": [{"from": "the substrate's own line", "eV": {"r²SCAN": 0.31, "HSE06": 0.34, "PBEsol": 0.3}, "initial-state_part_in_r²SCAN_eV": 0.22, "final-state_part_in_r²SCAN_eV": 0.09}], "in_r²SCAN": {"bader_charge_without_and_with_the_hole_e": [2.66, 2.81], "correction_for_the_hole's_images_already_included_eV": 2.58}}], "agreement_of_the_functionals": {"shifts_whose_sign_they_agree_on": 7, "shifts_whose_sign_they_disagree_on": 0, "their_mean_span": "0.12 eV, or 7% of the shifts' mean size"}, "clean_face's_top_atoms'_binding_energies_in_r²SCAN_eV": ["O bonded to 2 H and Hf, 0.0 Å deep: 537.98", "Hf bonded to 6 O, 2.1 Å deep: 21.13", "O bonded to H and Hf, 0.3 Å deep: 535.97", "O bonded to H and 2 Hf, 1.0 Å deep: 536.33", "Hf bonded to 7 O, 2.6 Å deep: 21.05", "O bonded to 3 Hf, 1.7 Å deep: 534.41", "O bonded to 4 Hf, 3.0 Å deep: 535.10", "O bonded to 3 Hf, 2.3 Å deep: 534.28"], "structure": {"about": "In Å, with z along the outward normal. The atoms with lines are numbered, and the rest of the species and the slab's nearest atoms follow.", "cell_ang": [[11.87, 0.0, 0.0], [-4.945, 11.033, 0.0], [0.0, 0.0, 28.0]], "atoms": ["Mo1 0.00 0.00 0.00", "O2 1.04 -1.56 -2.57", "C3 0.38 1.89 -0.72", "O4 0.59 2.97 -1.03", "Hf5 1.51 -1.74 -5.10", "C -1.92 0.11 -0.72", "O -3.00 0.18 -1.09", "C 0.65 -0.94 -1.68", "C -0.39 -1.85 0.79", "O -0.61 -2.88 1.24", "C -0.62 0.85 1.78", "O -0.97 1.30 2.77", "C 1.93 -0.07 0.70", "O 3.01 -0.10 1.07", "O 2.53 -2.59 -6.59", "O 2.79 -0.16 -5.31", "O -0.24 -1.70 -6.28", "O 0.56 -3.64 -4.78", "O 3.22 -2.62 -4.06", "O 0.39 0.10 -4.63", "H -0.38 3.83 -2.86", "H -3.66 -1.12 -2.92", "H 3.72 -1.94 -3.59", "H -0.97 -3.52 -2.86", "H 2.67 2.55 -2.95", "O 2.35 1.64 -3.08", "O -1.17 3.80 -3.40", "O -3.95 -2.03 -3.08", "O -2.42 1.11 -4.05", "H -1.91 1.84 -3.65", "Hf 4.27 -3.55 -5.72", "Hf -1.48 -3.28 -5.44", "H -3.11 -2.59 -3.03", "H 2.06 -4.78 -3.01", "Hf 1.65 1.67 -5.28", "H 3.18 1.06 -3.06", "Hf -1.34 0.14 -5.73", "O -1.78 -3.48 -3.38"]}, "run_times": ["the ground state of a slab in VASP, in PBEsol and then r²SCAN and then HSE06, with its answer to a field (157 atoms): 5,170 s on 16 vCPUs (AMD EPYC).", "a core hole of a slab in VASP, in PBEsol and then r²SCAN and then HSE06, 5 runs (157 atoms): 3,208 to 4,355 s each on 16 vCPUs (AMD EPYC).", "a core hole of a slab in VASP, in r²SCAN and then HSE06 (157 atoms): 3,236 s on 16 vCPUs (AMD EPYC)."]}